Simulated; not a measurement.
{"formula": "Ca2Cu3Ga4Al", "space_group": "P-4m2", "property": "orbital make-up of the electronic states", "method": {"name": "r²SCAN, with Löwdin's projections of the states", "program": "our DFT code", "known_error": "In our tests on 61 crystals, our DFT code and VASP agreed within 0.05 eV on a centre and 1 point on a share nine times in ten, but another choice of orbitals often changes a share by 10 to 60% of itself, and typically moves a centre by 0.1 eV, or by 0.3 for an early metal's d and 0.7 for a metal's p."}, "notes": ["Our DFT code projects the states on free atoms' orbitals, made orthogonal by Löwdin's method, and our own script averages over energy, so counts and shares are approximate.", "A shell's centre is the mean energy of the middle 80% of its filled states, over all its element's atoms, and its marks are the means around their 10% and 90% points. Its count includes its share of the bonds, so a formally empty shell has one too.", "Energies are from the Fermi level, and states are counted down to −12 eV, or −17 for Ga 4s, Ga 4p and Al 3p. A shell may have gaps between its marks, so its centre is a mean and needn't be a level. Weight in a distant band can pull a mark far out, and the centre too.", "Densities of states are of both spins, and are converged to about 5%, except beside narrow peaks and in dips. Those at the Fermi level are averaged over about 0.1 eV, so beside a steep edge they take in its tail.", "The rest of the states lies in shells that aren't named, such as most elements' outer s, or in no orbital, as between the atoms. Most metals' empty p shells aren't projected on, so their neighbours' counts and shares take in part of that weight.", "The empty d shell of Ca is projected on for the shares, and not for the counts.", "The d shell of Ca is wide enough to take in part of the neighbours' states, so its weight at the Fermi level can be too high."], "structure": {"cell": {"a": 4.105, "c": 10.58}, "sites": [["Ca", "2g", 0, 0.5, 0.2553], ["Cu", "1a", 0, 0, 0], ["Cu", "2g", 0, 0.5, 0.6298], ["Ga", "1c", 0.5, 0.5, 0.5], ["Ga", "1d", 0, 0, 0.5], ["Ga", "2g", 0, 0.5, 0.8577], ["Al", "1b", 0.5, 0.5, 0]], "relaxed_in": "r²SCAN", "starting_structure": "a calculated one from the Alexandria database"}, "values": {"filled_shells": {"Cu 3d": {"electrons_per_atom": 9.7, "centre_eV": -3.32, "lower_mark_eV": -4.0, "upper_mark_eV": -2.5}, "Ga 4s": {"electrons_per_atom": 1.3, "centre_eV": -6.38, "lower_mark_eV": -9.1, "upper_mark_eV": -1.7}, "Ga 4p": {"electrons_per_atom": 2.7, "centre_eV": -2.69, "lower_mark_eV": -6.5, "upper_mark_eV": -0.4}, "Al 3p": {"electrons_per_atom": 2.4, "centre_eV": -3.58, "lower_mark_eV": -7.7, "upper_mark_eV": -0.7}}, "states_at_the_fermi_level_per_eV_per_atom": 0.37, "mean_states_per_eV_per_atom_in_ranges_from_the_fermi_level": {"−1.5 to 0 eV": 0.44, "−0.3 to 0 eV": 0.4, "0 to 0.3 eV": 0.36, "0 to 1.5 eV": 0.3}, "shares_at_the_fermi_level_percent": {"Ga 4p": 51, "Ca 3d": 19, "Cu 3d": 9, "Al 3p": 7, "Ga 4s": 4, "the rest": 9}, "states_at_the_fermi_level_per_eV_per_atom_of_its_element": {"Ca 3d": 0.36, "Cu 3d": 0.11, "Ga 4s": 0.041, "Ga 4p": 0.48, "Al 3p": 0.25}}, "ground_state": {"method": "r²SCAN", "program": "our DFT code", "energy_above_hull_meV_per_atom": 62, "magnetic_order": "none"}, "notes_on_the_results": {"notes": ["Within 1.5 eV of the Fermi level the density of states, per eV and atom and averaged over about 0.1 eV, is highest (0.50) at −0.90 eV. Within 1.5 eV of the Fermi level it is lowest (0.20) at the upper end of that range."]}, "run_times": {"this_property": ["Our DFT code, r²SCAN single point with density of states, 2 runs (10 atoms, 324 k-points, 1,792-point k-mesh for the density of states): 27 to 31 s each on 16 vCPUs (AMD EPYC).", "Of these, the runs added for the analysis of the shells (methods run: r²SCAN) used 7.2 vCPU-minutes.", "Of these, the runs added for the analysis of the Fermi level (methods run: r²SCAN) used 8.3 vCPU-minutes.", "A calculation may also rest on runs that weren't added for it."]}}